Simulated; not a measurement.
{"material": "amorphous Zn₅₆In₄₄ oxide", "nominal_atomic_percent": {"In": 19.82, "O": 54.95, "Zn": 25.23}, "how_its_cells_were_made": "The learned potential PET-MAD-S 1.6 cooled 6 melts of about 101 atoms (starting temperature 2900 to 3400 K) at 63 to 75 K/ps, with its pressure corrected to DFT's, to 45% of their starting temperature, and then to 300 K in a few ps. VASP, in r²SCAN+rVV10 without spin, then relaxed each glass's atoms and volume at 0 K. Springs kept the hot anions from pairing. So fast a quench leaves more disorder than a real glass has, and the composition may really crystallise or unmix.", "cells": 6, "density": {"method": "The volume that VASP's r²SCAN+rVV10 gave after the learned potential's quench.", "known_error": "It was 4% from the measured density (root mean square) in 45 oxide glasses and dense films.", "g_per_cm3": 6.23}, "thermal_conductivity": {"method": "Calculated by the harmonic theory of Allen and Feldman, in r²SCAN+rVV10 without spin, by our plane-wave PAW DFT code. That relaxed each cell's atoms again at its volume, to 0.003 eV/Å, and found its force constants by perturbation theory, at 500 eV and Γ. They were interpolated to 4×4×4 wavevectors, with the long-ranged forces of the Born charges. A mode's diffusivity sums its couplings to the others by the heat flux, and we gave that sum's delta function a Gaussian's standard deviation of 0.9 to 0.97 meV, which is four spacings of the lower half of the modes. The modes have Bose–Einstein statistics, and the structure is frozen at every temperature. Anharmonicity, the long free paths of sound waves, any electrons' heat and a film's interfaces are left out.", "known_error": "It usually reads low, and it failed its check on films. For about 55 bulk oxide glasses at room temperature, it gave a median 0.8 of the measured value, and 0.65 to 1.1 for eight in ten. About a quarter of those were measured as diffusivities, which we multiplied by our own heat capacities. For 19 oxide and nitride films the median was 0.8 too, but that range was 0.5 to 1.6, and it predicted the changes between one laboratory's films no better than assuming none. In–Zn and In–Ga–Zn oxides read 0.45 to 0.75, and no oxide of Hf or Zr could be checked. Other temperatures are nearly unchecked, and the cold values can be much lower still, as Si₃N₄'s was at 100 K.", "numerical_tests": "In tests on three to fourteen oxide cells each, other k-points, a higher cutoff or HSE06 moved the value at 300 K by under 2%. Twice the atoms moved Al₂O₃'s by 2%, and SiO₂'s by −1 ± 8%. VASP's force constants, with our own sum, agreed within 3% in two cells.", "cautions": ["Some of these results are doubtful; see the notes after them."], "at_300_k_w_per_m_k": 0.778, "its_standard_error_over_the_cells": 0.01, "by_cell_at_300_k_w_per_m_k": {"1": 0.801, "2": 0.83, "3": 0.775, "4": 0.739, "5": 0.755, "6": 0.77}, "thermal_diffusivity_at_300_k_mm2_per_s": 0.298, "by_temperature_w_per_m_k": {"100 K": 0.459, "150 K": 0.591, "200 K": 0.679, "250 K": 0.738, "300 K": 0.778, "400 K": 0.826, "500 K": 0.851, "600 K": 0.865}, "notes_on_the_results": {"cautions": ["In cells 2, 3 and 6, the Bragg reflections are near or over our limit for a glass, so there may be some crystalline order."]}}, "minimum_thermal_conductivity": {"method": "Cahill and Pohl's formula, for comparison, with the speeds of sound from Voigt's averages of VASP's r²SCAN+rVV10 elastic constants. For those a learned potential proposed how the ions follow a strain.", "known_error": "For about 75 oxides and nitrides, the value at 300 K was a median 1.0 times the measured one, and 0.7 to 1.6 for eight in ten. Such cells' Young's moduli average about a fifth under the measured ones, so the speeds are probably a tenth low.", "longitudinal_and_transverse_speeds_km_per_s": [4.98, 2.43], "at_300_k_w_per_m_k": 0.9, "at_high_temperature_w_per_m_k": 1.0}, "thermodynamics": {"method": "Our harmonic sums over the same r²SCAN+rVV10 modes of our DFT code, at constant volume.", "known_error": "They weren't checked against measurements. They leave out anharmonicity, expansion, the glass transition and the configurational entropy.", "heat_capacity_j_per_g_k": {"100 K": 0.198, "150 K": 0.282, "200 K": 0.344, "250 K": 0.388, "300 K": 0.419, "400 K": 0.456, "500 K": 0.477, "600 K": 0.489}, "vibrational_entropy_at_300_k_j_per_k_and_mole_of_atoms": 23.4, "zero_point_energy_mev_per_atom": 57.9}, "vibrations": {"method": "Our sums over the same harmonic r²SCAN+rVV10 modes and Allen–Feldman diffusivities of our DFT code, with the cells pooled. A participation ratio is 1 where all atoms share a mode's energy equally.", "known_error": "They weren't checked against measurements. In four cells of various glasses, VASP's wavenumbers agreed within about 5 cm⁻¹ (root mean square). So small a cell describes the lowest band poorly, and overstates a localised mode's participation ratio.", "columns": ["per cent of the modes", "their mean diffusivity in mm²/s", "per cent of the conductivity at 300 K", "their mean participation ratio at Γ", "per cent of the infrared intensity at Γ, by the Born charges of every cell"], "by_wavenumber_per_cm": {"0 to 50": [2.3, 0.676, 6.5, 0.16, 0.3], "50 to 100": [11.0, 0.435, 19.6, 0.3, 1.3], "100 to 150": [13.8, 0.38, 21.2, 0.34, 2.3], "150 to 200": [9.8, 0.366, 14.1, 0.36, 3.3], "200 to 250": [8.6, 0.257, 8.4, 0.36, 5.0], "250 to 300": [6.4, 0.157, 3.6, 0.28, 9.1], "300 to 350": [6.5, 0.182, 4.0, 0.24, 14.4], "350 to 400": [6.9, 0.227, 5.0, 0.25, 20.6], "400 to 450": [7.1, 0.253, 5.4, 0.27, 17.5], "450 to 500": [6.8, 0.253, 4.7, 0.26, 10.8], "500 to 550": [6.8, 0.211, 3.6, 0.24, 7.5], "550 to 600": [6.3, 0.177, 2.6, 0.21, 3.5], "600 to 650": [5.0, 0.107, 1.1, 0.13, 2.9], "650 to 700": [2.2, 0.037, 0.2, 0.05, 1.2], "700 to 750": [0.3, 0.015, 0.0, 0.02, 0.4], "750 to 800": [0.1, 0.006, 0.0, 0.01, 0.1]}}, "dielectric_response": {"method": "Perturbation theory in r²SCAN+rVV10 by our DFT code, on a shifted 2×2×2 mesh, with the ions' part from the harmonic modes at Γ. One soft mode can dominate that part in a cell, so these are medians over every cell.", "known_error": "These weren't themselves checked against measurements. In 356 oxide cells both constants were a median 2% above those of a method in VASP, whose static constant erred by about 25% against measured oxides. That one was 1.6 to 1.8 times too high for five of nine films with much La or Zr, and only 0.4 to 0.6 of the four highest measured constants, those of Nb₂O₅, SrTa₂O₆, LaLuO₃ and a bismuth borate.", "electronic_dielectric_constant": 4.49, "static_dielectric_constant": 15.3, "mean_born_charges_e": {"In": 3.17, "O": -2.11, "Zn": 2.11}}, "run_times": ["r²SCAN+rVV10 relaxation, perturbation theory with a field and Allen–Feldman sums in our DFT code, 6 runs (100 to 102 atoms): 642 to 775 s each on 16 vCPUs (AMD EPYC)."]}